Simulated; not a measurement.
{"material": "amorphous Ge₃₈Ga₂₉Se₃₃", "nominal_atomic_percent": {"Ga": 29.0, "Ge": 38.0, "Se": 33.0}, "how_its_cells_were_made": "A learned potential (a NEP) cooled 6 melts of about 100 atoms (starting temperature 1200 K) at 0.7 K/ps, under 0.3 GPa, and another, PET-MAD, annealed them. VASP, in r²SCAN+rVV10 without spin, then relaxed each glass's atoms and volume at 0 K. The melts were cooled under a load, which was chosen to bring six trial glasses near their measured densities. So fast a quench leaves more disorder than a real glass has, and the composition may really crystallise or unmix.", "cell": "Number 6 of 6. One cell's values scatter about the glass's.", "atoms_in_the_cell": {"Ga": 30, "Ge": 39, "Se": 34}, "structure": {"method": "A learned potential's quench, last relaxed in r²SCAN+rVV10 by our DFT code.", "cubic_cell_side_angstrom": 13.566, "positions_angstrom": {"Ga": [[4.2, 1.8, 12.58], [5.8, 10.41, 6.13], [9.99, 13.08, 0.88], [11.83, 11.45, 3.88], [3.05, 6.54, 7.35], [9.42, 11.92, 3.89], [11.04, 0.7, 6.32], [4.2, 7.2, 3.77], [0.49, 8.36, 2.1], [9.71, 7.94, 3.91], [1.03, 0.97, 11.0], [12.2, 7.0, 1.34], [8.31, 7.69, 7.65], [3.33, 2.42, 8.59], [7.18, 10.43, 1.89], [1.09, 6.91, 12.04], [3.96, 3.51, 4.96], [3.22, 4.18, 1.56], [12.87, 3.02, 1.38], [7.38, 0.29, 11.87], [7.84, 11.56, 6.96], [0.55, 8.48, 4.52], [8.1, 5.82, 9.22], [6.78, 5.09, 2.49], [0.73, 4.93, 4.16], [10.36, 11.3, 11.6], [10.15, 4.79, 6.63], [12.86, 7.64, 7.95], [11.81, 9.77, 7.46], [1.04, 10.89, 12.39]], "Ge": [[12.22, 3.77, 12.71], [6.41, 12.68, 8.64], [2.13, 10.13, 5.33], [7.83, 4.06, 13.0], [9.39, 2.44, 3.29], [3.51, 12.49, 2.24], [3.94, 9.33, 13.29], [12.84, 3.74, 8.58], [12.98, 12.92, 5.53], [4.71, 10.38, 1.9], [4.99, 8.94, 9.8], [2.73, 0.61, 0.65], [3.78, 4.15, 12.83], [8.75, 10.04, 10.23], [3.33, 4.8, 9.13], [8.09, 8.31, 11.87], [9.94, 3.07, 11.83], [1.57, 8.76, 13.56], [10.66, 2.8, 9.4], [6.46, 10.93, 10.3], [9.81, 7.04, 1.65], [4.3, 9.56, 4.29], [13.16, 13.14, 9.44], [9.41, 9.87, 7.88], [1.38, 0.81, 5.58], [3.75, 0.02, 5.83], [8.71, 9.0, 0.59], [5.75, 5.34, 12.13], [13.41, 11.62, 7.54], [0.26, 3.32, 10.93], [1.75, 2.76, 4.28], [2.8, 8.68, 8.6], [2.13, 4.88, 11.28], [1.57, 11.81, 3.66], [5.63, 7.85, 11.98], [4.35, 11.93, 7.5], [1.61, 2.39, 1.91], [2.17, 10.87, 7.66], [8.99, 4.63, 1.69]], "Se": [[13.43, 11.06, 2.13], [4.67, 5.72, 5.69], [5.77, 4.76, 9.78], [3.46, 0.77, 10.43], [12.63, 11.04, 10.79], [5.04, 13.43, 3.83], [5.9, 8.28, 7.58], [11.31, 1.11, 2.26], [11.72, 9.17, 4.96], [9.9, 0.37, 12.16], [0.78, 8.09, 9.85], [10.64, 10.67, 0.39], [12.29, 4.96, 2.84], [8.79, 13.49, 5.67], [11.34, 5.87, 8.53], [6.92, 1.14, 9.72], [5.19, 3.31, 2.85], [1.14, 1.66, 7.79], [10.82, 0.39, 8.81], [12.34, 6.22, 12.57], [4.91, 2.01, 6.7], [2.28, 6.16, 2.62], [0.69, 13.32, 13.13], [0.76, 6.51, 6.1], [6.52, 11.77, 12.55], [8.68, 6.36, 5.52], [6.56, 1.79, 13.54], [8.68, 3.58, 8.13], [9.15, 6.15, 11.41], [3.34, 11.02, 11.59], [7.97, 12.84, 2.12], [8.16, 9.81, 4.17], [5.93, 7.2, 2.07], [11.14, 3.0, 5.27]]}}, "density": {"method": "The volume that VASP's r²SCAN+rVV10 gave after the learned potential's quench.", "known_error": "It was about 4% under the measured density in 32 chalcogenide glasses and films.", "g_per_cm3": 5.06}, "thermal_conductivity": {"method": "Calculated by the harmonic theory of Allen and Feldman, in r²SCAN+rVV10 without spin, by our plane-wave PAW DFT code. That relaxed the cell's atoms again at its volume, to 0.003 eV/Å, and found its force constants by perturbation theory, at 420 eV and Γ. They were interpolated to 4×4×4 wavevectors. The long-ranged forces of the Born charges are left out in this cell, where the filled and empty levels at that k-point, which may be a defect's, lie within 0.5 eV, and the levels there are smeared by 0.05 eV. A mode's diffusivity sums its couplings to the others by the heat flux, and we gave that sum's delta function a Gaussian's standard deviation of 0.51 meV, which is four spacings of the lower half of the modes. The modes have Bose–Einstein statistics, and the structure is frozen at every temperature. Anharmonicity, the long free paths of sound waves, any electrons' heat and a film's interfaces are left out.", "known_error": "It usually reads low, and it failed its check on changes. For about 35 chalcogenide glasses and films at room temperature, it gave a median of about 0.75 of the measured value, and 0.6 to 1.15 for eight in ten. Most bulk selenides read about 0.7, as did Ge₂Sb₂Te₅, the best-measured film, while one laboratory's films and two Te-rich glasses mostly read high. It followed the changes among bulk Ge–Ga–Se glasses, but among like tellurides it did worse than assuming none. Other temperatures are unchecked, and many such glasses soften or crystallise below 600 K.", "at_300_k_w_per_m_k": 0.292, "along_x_y_and_z_at_300_k_w_per_m_k": [0.284, 0.302, 0.29], "by_temperature_w_per_m_k": {"100 K": 0.246, "150 K": 0.272, "200 K": 0.283, "250 K": 0.289, "300 K": 0.292, "400 K": 0.295, "500 K": 0.297, "600 K": 0.298}}, "run_times": ["r²SCAN+rVV10 relaxation, perturbation theory and Allen–Feldman sums in our DFT code (103 atoms): 3,191 s on 16 vCPUs (AMD EPYC)."]}